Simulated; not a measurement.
{"formula": "Ba2B2O5", "space_group": "P2_1/c", "property": "elastic stiffness", "method": {"name": "r²SCAN, from the stresses under strains of about 1% with the atoms relaxed, at 0 K", "program": "dft", "known_error": "In our tests of r²SCAN on semiconductors and insulators without moments, the bulk modulus was typically 6% from the measured one (167 crystals), and the shear modulus 4%, mostly too high (57)."}, "notes": ["The constants are the independent ones, in Voigt's notation, with x along a and y in the plane of a and b.", "The first three moduli are a polycrystal's, as Hill's means of Reuss's and Voigt's bounds, and they give the sound speeds and the Debye temperature. The hydrostatic bulk modulus is a single crystal's, in the limit of zero pressure. The minimum conductivity is Cahill's estimate of what vibrations alone would carry in the same solid fully disordered, at high temperature, and isn't the crystal's.", "An elastically stable crystal can still have unstable vibrations.", "The remaining notes are on the crystal's structure and ground state.", "The gap in r²SCAN is typically 20 to 30% too narrow, by our tests."], "values": {"bulk_modulus_GPa": 60.7, "shear_modulus_GPa": 20.3, "young_modulus_GPa": 54.8, "poisson_ratio": 0.35, "elastically_stable": true, "elastic_constants_GPa": {"C11": 78.5, "C12": 60.7, "C13": 47.2, "C22": 92.3, "C23": 46.5, "C33": 82.0, "C44": 18.7, "C55": 29.3, "C66": 30.0, "C15": 11.7, "C25": -0.5, "C35": 9.3, "C46": -3.4}, "density_g_per_cm3": 4.31, "hydrostatic_bulk_modulus_GPa": 59.1, "bulk_modulus_bounds_GPa": [59.1, 62.4], "shear_modulus_bounds_GPa": [18.4, 22.2], "universal_anisotropy_index": 1.1, "bulk_over_shear_modulus": 2.99, "young_moduli_along_x_y_z_GPa": [30.7, 39.9, 50.7], "linear_compressibilities_along_x_y_z_per_TPa": [7.38, 2.31, 7.22], "longitudinal_sound_speed_km_per_s": 4.51, "transverse_sound_speed_km_per_s": 2.17, "mean_sound_speed_km_per_s": 2.44, "debye_temperature_K": 288, "minimum_lattice_thermal_conductivity_W_per_m_K": 0.77}, "structure": {"cell": {"a": 10.67, "b": 4.251, "c": 13.24, "beta": 105.13}, "sites": [["Ba", "4e", 0.078, 0.224, 0.4101], ["Ba", "4e", 0.4011, 0.7456, 0.8616], ["B", "4e", 0.2035, 0.1775, 0.185], ["B", "4e", 0.3232, 0.6628, 0.5706], ["O", "4e", 0.0864, 0.216, 0.1154], ["O", "4e", 0.2235, 0.7201, 0.4854], ["O", "4e", 0.2328, 0.2287, 0.7868], ["O", "4e", 0.3086, 0.0178, 0.1578], ["O", "4e", 0.4474, 0.7447, 0.0778]], "relaxed_in": "r²SCAN", "starting_structure": "a calculated one from the Materials Project"}, "ground_state": {"method": "r²SCAN", "program": "dft", "energy_above_hull_meV_per_atom": 11, "magnetic_order": "none"}, "notes_on_the_results": {"notes": ["The remaining notes are on the crystal's structure and ground state.", "Another structure of this formula, one from the Materials Project in space group P2_1/c too but with its atoms arranged differently, lies 7 meV per atom below the crystal."]}, "run_times": {"this_property": ["r²SCAN relaxation in a fixed cell for the elastic constants, 9 runs (36 atoms, 36 k-points): from 9 s (3 steps) to 74 s (7 steps) on 16 vCPUs, summing to 7.0 min."]}}